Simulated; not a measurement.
{"formula": "Ga2SeS2", "space_group": "Cc", "property": "band gap", "method": {"name": "HSE06, without phonons or spin–orbit coupling, but for the values that name the coupling", "program": "dft", "known_error": "In our tests on 150 semiconductors to which it gave 1 to 4 eV, HSE06 missed the measured gap by 0.3 eV on average, and was up to about 1 eV too narrow in ionic ones."}, "values": {"band_gap_eV": 2.72, "gap_type": "direct", "valence_top_at": "Γ", "conduction_bottom_at": "Γ", "least_direct_gap_eV": 2.72, "band_gap_with_spin_orbit_eV": 2.71}, "structure": {"cell": {"a": 11.507, "b": 6.464, "c": 7.209, "beta": 120.71}, "sites": [["Ga", "4a", 0, 0.0683, 0], ["Ga", "4a", 0.1542, 0.4038, 0.4856], ["Se", "4a", 0.3587, 0.3903, 0.1086], ["S", "4a", 0.0302, 0.4137, 0.1095], ["S", "4a", 0.1968, 0.0879, 0.6202]], "relaxed_in": "r²SCAN", "starting_structure": "a calculated one from the Open Quantum Materials Database"}, "ground_state": {"method": "r²SCAN", "program": "dft", "energy_above_hull_meV_per_atom": 10, "band_gap_eV": 2.13, "magnetic_order": "none"}, "notes_on_the_results": {"notes": ["The gap with spin–orbit coupling is HSE06's, less the 0.01 eV that the coupling takes from the gap in r²SCAN on this structure.", "The remaining notes are on the crystal's structure and ground state.", "The crystal lies 10 meV per atom above another structure of this formula, one built by analogy with a form of Ga₂TeS₂, in space group I4_1md."]}, "run_times": {"this_property": ["HSE06 single point with band energies (10 atoms, 48 k-points, bands at 5 k-points): 22 s on 16 vCPUs (AMD EPYC).", "r²SCAN+SOC single point with band energies (10 atoms, 48 k-points, with a search for the band edges over many further k-points): 39 s on 16 vCPUs (AMD EPYC).", "Together these used 16 vCPU-minutes.", "Of these, the runs added for a study of the band edges with spin–orbit coupling (methods run: r²SCAN+SOC) used 10 vCPU-minutes.", "A calculation may also rest on runs that weren't added for it."]}}